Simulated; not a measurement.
{"formula": "Na3SiO3(OH)·H2O", "space_group": "P2_1/c", "property": "elastic stiffness", "method": {"name": "r²SCAN, from the stresses under strains of about 1% with the atoms relaxed, at 0 K", "program": "dft", "known_error": "In our tests of r²SCAN on semiconductors and insulators without moments, the bulk modulus was typically 6% from the measured one (167 crystals), and the shear modulus 4%, mostly too high (57)."}, "notes": ["The constants are the independent ones, in Voigt's notation, with x along a and y in the plane of a and b.", "The first three moduli are a polycrystal's, as Hill's means of Reuss's and Voigt's bounds, and they give the sound speeds and the Debye temperature. The hydrostatic bulk modulus is a single crystal's, in the limit of zero pressure. The minimum conductivity is Cahill's estimate of what vibrations alone would carry in the same solid fully disordered, at high temperature, and isn't the crystal's.", "An elastically stable crystal can still have unstable vibrations.", "The remaining notes are on the crystal's structure and ground state.", "The gap in r²SCAN is typically 20 to 30% too narrow, by our tests."], "structure": {"cell": {"a": 7.826, "b": 5.939, "c": 11.108, "beta": 105.38}, "sites": [["Na", "4e", 0.0204, 0.2437, 0.0607], ["Na", "4e", 0.2459, 0.0127, 0.8331], ["Na", "4e", 0.3999, 0.1923, 0.5671], ["H", "4e", 0.0136, 0.6165, 0.1726], ["H", "4e", 0.158, 0.026, 0.285], ["H", "4e", 0.4257, 0.0944, 0.3314], ["Si", "4e", 0.3095, 0.7092, 0.636], ["O", "4e", 0.0704, 0.1511, 0.2768], ["O", "4e", 0.1892, 0.5627, 0.1084], ["O", "4e", 0.2309, 0.5126, 0.537], ["O", "4e", 0.3355, 0.6384, 0.7817], ["O", "4e", 0.4873, 0.2275, 0.3819]], "relaxed_in": "r²SCAN", "starting_structure": "a measured one from the Crystallography Open Database"}, "values": {"bulk_modulus_GPa": 53.3, "shear_modulus_GPa": 26.9, "young_modulus_GPa": 69.1, "poisson_ratio": 0.28, "elastically_stable": true, "elastic_constants_GPa": {"C11": 91.7, "C12": 42.4, "C13": 36.2, "C22": 108, "C23": 33.6, "C33": 67.2, "C44": 25.6, "C55": 24.6, "C66": 37.3, "C15": 4.7, "C25": 1.8, "C35": -3.7, "C46": 3.2}, "density_g_per_cm3": 2.4, "hydrostatic_bulk_modulus_GPa": 51.9, "bulk_modulus_bounds_GPa": [51.9, 54.6], "shear_modulus_bounds_GPa": [26.0, 27.8], "universal_anisotropy_index": 0.4, "bulk_over_shear_modulus": 1.98, "young_moduli_along_x_y_z_GPa": [64.4, 82.7, 48.5], "linear_compressibilities_along_x_y_z_per_TPa": [4.96, 4.16, 10.1], "longitudinal_sound_speed_km_per_s": 6.09, "transverse_sound_speed_km_per_s": 3.35, "mean_sound_speed_km_per_s": 3.73, "debye_temperature_K": 509, "minimum_lattice_thermal_conductivity_W_per_m_K": 1.5}, "ground_state": {"method": "r²SCAN", "program": "dft", "energy_above_hull_meV_per_atom": 1, "magnetic_order": "none"}, "run_times": {"this_property": ["r²SCAN relaxation in a fixed cell for the elastic constants, 9 runs (48 atoms, 36 k-points): from 15 s (2 steps) to 36 s (7 steps) on 16 vCPUs (AMD EPYC), summing to 4.5 min."]}}